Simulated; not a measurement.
{"formula": "KBaB5O9", "space_group": "P2_1/c", "property": "relaxed structure and ground state", "method": {"name": "r²SCAN", "program": "ABINIT 10.8.3", "in_general": "The crystal is relaxed with density functional theory in ABINIT, a plane-wave PAW code, using r²SCAN, a meta-GGA functional, with spin. DFT starts from a learned potential's guess (PET-MAD or PET-OMat) where that lies near the starting structure, and from the starting structure too where the guess goes far. A few collinear magnetic orders are tried wherever a moment survives, and the relaxation keeps the starting symmetry unless such an order lowers it. All this is at 0 K, for perfectly ordered crystals, without zero-point energy, spin–orbit coupling, a Hubbard U or long-range dispersion forces. ABINIT's PAW files are the JTH set, which was made with PBE.", "caveats": ["With this program's PAW files, the formation energies of some oxides, nitrides and fluorides lay 0.04 to 0.07 eV per atom from another program's in tests."]}, "structure": {"cell": {"a": 6.704, "b": 14.549, "c": 8.502, "beta": 104.43}, "sites": [["K", "4e", 0.034, 0.0853, 0.3398], ["Ba", "4e", 0.4096, 0.727, 0.4443], ["B", "4e", 0.0437, 0.154, 0.859], ["B", "4e", 0.0831, 0.244, 0.6175], ["B", "4e", 0.2989, 0.5622, 0.7298], ["B", "4e", 0.3291, 0.1155, 0.728], ["B", "4e", 0.4189, 0.5476, 0.1731], ["O", "4e", 0.0066, 0.1854, 0.0145], ["O", "4e", 0.0158, 0.7307, 0.7612], ["O", "4e", 0.0938, 0.5753, 0.6969], ["O", "4e", 0.2436, 0.1888, 0.6031], ["O", "4e", 0.2568, 0.1299, 0.872], ["O", "4e", 0.2815, 0.0256, 0.6526], ["O", "4e", 0.3607, 0.6351, 0.1481], ["O", "4e", 0.3707, 0.0257, 0.2711], ["O", "4e", 0.4398, 0.6314, 0.728]], "relaxed_in": "r²SCAN", "starting_structure": "a measured one from the Crystallography Open Database", "before_relaxation": {"space_group": "P2_1/c", "cell": {"a": 6.668, "b": 14.511, "c": 8.419, "beta": 105.09}, "sites": [["K", "4e", 0.0321, 0.0855, 0.3367], ["Ba", "4e", 0.4094, 0.7298, 0.4426], ["B", "4e", 0.044, 0.1542, 0.8642], ["B", "4e", 0.084, 0.2439, 0.6209], ["B", "4e", 0.295, 0.5611, 0.7278], ["B", "4e", 0.335, 0.1143, 0.7321], ["B", "4e", 0.42, 0.5474, 0.1748], ["O", "4e", 0.0111, 0.1848, 0.0195], ["O", "4e", 0.0153, 0.7304, 0.7581], ["O", "4e", 0.0897, 0.5746, 0.6933], ["O", "4e", 0.2464, 0.1877, 0.6057], ["O", "4e", 0.2609, 0.1304, 0.878], ["O", "4e", 0.2828, 0.0259, 0.6571], ["O", "4e", 0.362, 0.6354, 0.1487], ["O", "4e", 0.3672, 0.0254, 0.271], ["O", "4e", 0.4356, 0.6317, 0.7207]]}}, "values": {"volume_Å3_per_atom": 12.55, "density_g_per_cm3": 3.1, "formation_energy_eV_per_atom": -2.722, "band_gap_eV": 5.57, "least_direct_gap_eV": 5.59, "magnetic_order": "none"}, "measured": ["Measured at an unlisted temperature: a = 6.668 Å, b = 14.511 Å, c = 8.419 Å and β = 105.09° (Mutailipu et al., Inorganic Chemistry, 2016; COD 4348978). The relaxed volume is 2.1% larger. In the measured cell, the relaxed fractional coordinates put every atom within 0.07 Å of its measured place."], "notes_on_the_results": {"notes": ["Relaxed KBaB₅O₉: space group P2_1/c, 64 atoms in the primitive cell, 12.55 Å³ per atom, 3.10 g/cm³", "Neighbours: K has 8 O at 2.62 to 3.09 Å [1 more O at 3.68 Å]. Ba has 8 O at 2.72 to 2.96 Å [distorted BaO₈ hexagonal bipyramid]. B1 and B4 have 4 O at 1.44 to 1.52 Å. B2, B3 and B5 have 3 O at 1.33 to 1.41 Å. O1, O2 and O4 have 2 B at 1.36 to 1.51 Å (121 to 133° apart), 1 Ba at 2.75 to 2.96 Å and 1 K at 2.77 to 3.09 Å. O3 and O8 have 2 B at 1.35 to 1.47 Å (123 to 135° apart) and 1 K at 2.62 to 2.71 Å. O5 has 2 B at 1.44 and 1.45 Å (120° apart) and 1 Ba at 2.77 Å. O6 has 2 B at 1.39 and 1.46 Å (125° apart) and 2 K at 2.67 and 2.89 Å. O7 has 1 B at 1.33 Å, 2 Ba at 2.72 and 2.80 Å and 1 K at 2.77 Å. O9 has 2 B at 1.38 and 1.52 Å (123° apart) and 2 Ba at 2.75 and 2.80 Å. The shortest K–B distance is 3.06 Å, Ba–B 3.24 Å, K–K 3.80 Å and K–Ba 3.92 Å.", "Formation energy: −2.722 eV per atom, from bcc K (space group Im-3m), bcc Ba (space group Im-3m), α-rhombohedral B (space group R-3m) and O₂ molecules.", "Magnetism: no moments survive from a start with parallel spins.", "Band gap (r²SCAN): 5.57 eV, indirect, from a point near k = (0.28, 0, 0.13) to Γ. The least direct gap is 5.59 eV, at Γ. Here k is in the reciprocal axes of the conventional cell."]}, "run_times": {"this_calculation": ["The learned potential PET-MAD, first guess at the structure, which DFT may not use (64 atoms): 30 s on 4 vCPUs (AMD EPYC).", "ABINIT, r²SCAN single point, 2 runs (64 atoms): 28 min (8 k-points, spin-polarised, light settings) and 32 min (24 k-points) on 16 vCPUs (AMD EPYC).", "The learned potential PET-OMat, finite-difference Hessian to precondition DFT's relaxation (64 atoms): 33 s on 4 vCPUs (AMD EPYC).", "ABINIT, r²SCAN relaxation (64 atoms, 8 k-points, 5 steps): 2.0 h on 16 vCPUs (AMD EPYC).", "ABINIT, r²SCAN single point with band energies (64 atoms, 12 k-points, bands at 61 k-points): 40 min on 16 vCPUs (AMD EPYC).", "Together these used 58 vCPU-hours."]}}